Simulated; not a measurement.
{"material": "amorphous Ge₁₁Se₈₁S₈", "nominal_atomic_percent": {"Ge": 11.0, "S": 8.0, "Se": 81.0}, "how_its_cells_were_made": "A learned potential (a NEP) cooled 6 melts of about 100 atoms (starting temperature 1200 K) at 0.7 K/ps, under 0.3 GPa, and another, PET-MAD, annealed them. VASP, in r²SCAN+rVV10 without spin, then relaxed each glass's atoms and volume at 0 K. The melts were cooled under a load, which was chosen to bring six trial glasses near their measured densities. So fast a quench leaves more disorder than a real glass has, and the composition may really crystallise or unmix.", "cell": "Number 4 of 6. One cell's values scatter about the glass's.", "atoms_in_the_cell": {"Ge": 11, "S": 8, "Se": 81}, "structure": {"method": "A learned potential's quench, last relaxed in r²SCAN+rVV10 by our DFT code.", "cubic_cell_side_angstrom": 14.491, "positions_angstrom": {"Ge": [[8.78, 13.25, 12.62], [6.57, 0.93, 10.85], [5.44, 7.47, 8.89], [5.49, 4.23, 10.05], [4.16, 11.2, 4.17], [1.72, 8.84, 13.09], [4.58, 9.9, 11.15], [14.13, 6.41, 6.47], [1.93, 12.08, 11.05], [11.05, 11.56, 0.46], [3.9, 14.2, 5.54]], "S": [[10.68, 13.5, 13.85], [8.75, 6.12, 6.91], [6.47, 6.19, 10.43], [4.35, 1.16, 10.85], [0.62, 8.94, 0.56], [4.13, 12.05, 10.78], [8.86, 13.77, 6.53], [0.92, 1.54, 0.75]], "Se": [[6.56, 7.82, 1.33], [7.2, 2.86, 5.71], [10.41, 8.95, 10.02], [0.44, 0.35, 6.55], [4.36, 12.73, 0.11], [9.35, 13.46, 10.28], [3.43, 8.4, 9.73], [12.64, 6.13, 13.94], [13.08, 11.69, 5.81], [12.47, 8.81, 8.85], [12.97, 14.16, 10.83], [10.28, 5.64, 2.31], [13.74, 13.15, 12.81], [9.46, 11.76, 2.25], [3.78, 4.63, 8.43], [7.05, 3.36, 2.2], [8.11, 4.93, 5.13], [14.12, 2.08, 7.91], [13.92, 7.3, 9.92], [3.61, 9.55, 2.58], [1.54, 13.66, 12.74], [0.69, 5.17, 1.54], [11.58, 9.73, 13.56], [0.51, 8.65, 6.65], [11.82, 1.68, 8.25], [4.17, 3.19, 11.78], [1.26, 5.21, 5.2], [12.08, 6.97, 1.54], [8.4, 1.44, 2.19], [13.53, 1.91, 11.31], [12.14, 2.39, 13.09], [6.74, 7.16, 13.61], [2.85, 1.17, 1.85], [7.61, 11.31, 13.39], [4.51, 9.66, 5.94], [8.91, 8.27, 1.31], [9.54, 9.55, 3.12], [6.95, 9.76, 10.79], [1.59, 6.52, 12.49], [3.42, 1.95, 6.26], [7.09, 13.44, 9.64], [6.89, 9.28, 8.47], [10.68, 6.66, 12.66], [3.99, 9.48, 13.44], [10.74, 2.17, 6.21], [12.89, 11.4, 2.01], [0.5, 1.53, 4.51], [7.52, 0.74, 13.05], [0.48, 11.15, 0.97], [13.93, 5.33, 8.61], [13.69, 9.62, 4.93], [14.06, 14.42, 1.37], [0.71, 10.05, 11.34], [10.89, 5.03, 11.01], [6.32, 12.21, 4.11], [10.46, 2.16, 1.33], [10.77, 10.69, 11.5], [10.78, 5.47, 7.38], [6.21, 3.64, 0.02], [10.14, 3.03, 11.99], [4.39, 0.62, 0.2], [4.33, 12.87, 7.49], [5.82, 0.05, 4.16], [7.85, 5.07, 13.61], [13.1, 0.89, 3.32], [1.27, 6.65, 3.32], [3.54, 5.93, 13.63], [2.46, 12.85, 4.18], [9.3, 11.63, 6.37], [2.39, 11.57, 7.63], [7.41, 2.86, 9.73], [3.66, 7.99, 4.41], [2.73, 4.35, 0.79], [4.94, 6.11, 7.01], [6.52, 12.12, 0.84], [4.97, 2.97, 4.82], [11.4, 11.45, 7.44], [0.92, 12.79, 9.0], [11.38, 3.63, 2.91], [11.97, 6.3, 5.46], [10.47, 0.09, 5.17]]}}, "density": {"method": "The volume that VASP's r²SCAN+rVV10 gave after the learned potential's quench.", "known_error": "It was about 4% under the measured density in 32 chalcogenide glasses and films.", "g_per_cm3": 4.07}, "thermal_conductivity": {"method": "Calculated by the harmonic theory of Allen and Feldman, in r²SCAN+rVV10 without spin, by our plane-wave PAW DFT code. That relaxed the cell's atoms again at its volume, to 0.003 eV/Å, and found its force constants by perturbation theory, at 300 eV and Γ. They were interpolated to 4×4×4 wavevectors, with the long-ranged forces of the Born charges. A mode's diffusivity sums its couplings to the others by the heat flux, and we gave that sum's delta function a Gaussian's standard deviation of 0.38 meV, which is four spacings of the lower half of the modes. The modes have Bose–Einstein statistics, and the structure is frozen at every temperature. Anharmonicity, the long free paths of sound waves, any electrons' heat and a film's interfaces are left out.", "known_error": "It usually reads low, and it failed its check on changes. For about 35 chalcogenide glasses and films at room temperature, it gave a median of about 0.75 of the measured value, and 0.6 to 1.15 for eight in ten. Most bulk selenides read about 0.7, as did Ge₂Sb₂Te₅, the best-measured film, while one laboratory's films and two Te-rich glasses mostly read high. It followed the changes among bulk Ge–Ga–Se glasses, but among like tellurides it did worse than assuming none. Other temperatures are unchecked, and many such glasses soften or crystallise below 600 K.", "at_300_k_w_per_m_k": 0.127, "along_x_y_and_z_at_300_k_w_per_m_k": [0.113, 0.15, 0.118], "by_temperature_w_per_m_k": {"100 K": 0.117, "150 K": 0.123, "200 K": 0.125, "250 K": 0.126, "300 K": 0.127, "400 K": 0.128, "500 K": 0.128, "600 K": 0.128}}, "dielectric_response": {"method": "Perturbation theory in r²SCAN+rVV10 by our DFT code, on one shifted k-point, with the ions' part from the harmonic modes at Γ. One soft mode can dominate that part in a cell.", "known_error": "These weren't checked against measurements, and defect levels in a quenched cell's gap can inflate them. In 99 chalcogenide cells the electronic constant was a median 6% above that of a method in VASP, and the static one 9%.", "electronic_dielectric_constant": 6.66, "static_dielectric_constant": 8.51, "mean_born_charges_e": {"Ge": 2.4, "S": -1.05, "Se": -0.22}}, "run_times": ["r²SCAN+rVV10 relaxation, perturbation theory with a field and Allen–Feldman sums in our DFT code (100 atoms): 976 s on 16 vCPUs (AMD EPYC)."]}